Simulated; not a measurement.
{"formula": "LuGaO3", "space_group": "P6_3/mmc", "property": "spin–orbit splittings at the band edges", "method": {"name": "r²SCAN with spin–orbit coupling", "program": "dft", "known_error": "In our tests on 11 semiconductors with no atom heavier than tellurium, r²SCAN's split-off energies were typically 5% under the measured ones (in Carrier and Wei, arXiv:cond-mat/0403409), while its gaps are usually too narrow, and its spin splittings have had only one test against measurement (Sakano et al., arXiv:1205.3005)."}, "notes": ["The bands, and so the gap, were made self-consistent with spin–orbit coupling, with no atom moved.", "The crystal has an inversion, which with time reversal keeps every level twofold, so no band's spins are split.", "r²SCAN puts lutetium's filled 4f level too high, so it may form the valence top here or mix into it, where a real crystal's doesn't.", "The remaining notes are on the crystal's structure and ground state.", "Another structure of this formula, one from the Materials Project in space group P6_3cm, lies 23 meV per atom below the crystal.", "The gap in r²SCAN is typically 20 to 30% too narrow, by our tests."], "values": {"r²SCAN_gap_without_the_coupling_eV": 3.01, "r²SCAN_gap_with_the_coupling_eV": 2.94, "valence_top_at": "K", "conduction_bottom_at": "Γ", "valence_spin_splitting_meV": 0, "valence_spin_splitting_coefficient_α_eV_Å": 0, "conduction_spin_splitting_meV": 0, "conduction_spin_splitting_coefficient_α_eV_Å": 0}, "structure": {"cell": {"a": 3.432, "c": 11.675}, "sites": [["Lu", "2a", 0, 0, 0], ["Ga", "2c", "1/3", "2/3", 0.25], ["O", "2b", 0, 0, 0.25], ["O", "4f", "1/3", "2/3", 0.087]], "relaxed_in": "r²SCAN", "starting_structure": "a calculated one from the Alexandria database"}, "ground_state": {"method": "r²SCAN", "program": "dft", "energy_above_hull_meV_per_atom": 36, "magnetic_order": "none"}, "notes_on_the_results": {"notes": ["Without the coupling, neither edge is a threefold level that lies clear of the other bands, so no split-off energy is given."]}, "run_times": {"this_property": ["r²SCAN+SOC single point with band energies (10 atoms, 98 k-points, with a search for the band edges over many further k-points): 7 s on 16 vCPUs (AMD EPYC)."]}}